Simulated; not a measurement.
{"formula": "La8Ge3Sb3", "space_group": "C2", "property": "electric field gradients and quadrupole couplings", "method": {"name": "r²SCAN+rVV10", "program": "dft", "known_error": "In our tests on 74 crystals, none a known magnet or with a U, 83 quadrupole couplings lay typically 10% from the measured ones, but small ones can be far off, and in four salts with nearly degenerate d orbitals Fe's Mössbauer splittings were mostly 1.6 to 3 times too large."}, "notes": ["The gradients are for atoms at rest. Vzz is the tensor's principal value of largest size. A coupling is the size of eQVzz/h, for the isotope's tabulated quadrupole moment Q (Stone, IAEA, INDC(NDS)-0833, 2021). A site's number counts its element's sites in the structure's order.", "Spin–orbit coupling is left out, which can move the gradients at and beside Sb. In our tests it moved some heavy elements' by next to nothing, and Bi's in Bi₂Se₃ by over half.", "The gradients are those of the magnetic state, whose order, uneven filling of the orbitals or slight distortion can give a site a gradient or an asymmetry that the structure's symmetry forbids. Where it makes a site's atoms differ, the largest is given. An NQR line leaves out the hyperfine field of that order, which would split it."], "caution": "Some of these results are doubtful; see the notes after them.", "structure": {"cell": {"a": 13.419, "b": 9.497, "c": 9.459, "beta": 134.26}, "sites": [["La", "4c", 0.0752, 0, 0.897], ["La", "4c", 0.076, 0.6286, 0.7679], ["La", "4c", 0.1697, 0.386, 0.2314], ["La", "4c", 0.185, 0.2421, 0.6268], ["Ge", "2a", 0, 0.6966, 0], ["Ge", "4c", 0.1232, 0.3138, 0.8737], ["Sb", "2b", 0, 0.933, 0.5], ["Sb", "4c", 0.2475, 0.5653, 0.6183]], "relaxed_in": "r²SCAN+rVV10", "starting_structure": "a guess, made by putting other elements into another crystal's structure, and relaxing or resizing it with learned potentials"}, "values": {"sites": {"La1": {"Vzz_1e21_V_per_m2": -7.42, "asymmetry": 0.41, "isotope": "139La", "quadrupole_coupling_size_MHz": 37.0, "highest_NQR_line_MHz": 7.79}, "La2": {"Vzz_1e21_V_per_m2": 5.61, "asymmetry": 0.92, "isotope": "139La", "quadrupole_coupling_size_MHz": 27.9, "highest_NQR_line_MHz": 5.44}, "La3": {"Vzz_1e21_V_per_m2": -7.0, "asymmetry": 0.9, "isotope": "139La", "quadrupole_coupling_size_MHz": 34.9, "highest_NQR_line_MHz": 6.82}, "La4": {"Vzz_1e21_V_per_m2": -5.67, "asymmetry": 0.67, "isotope": "139La", "quadrupole_coupling_size_MHz": 28.2, "highest_NQR_line_MHz": 5.77}, "Ge1": {"Vzz_1e21_V_per_m2": 4.36, "asymmetry": 0.94, "isotope": "73Ge", "quadrupole_coupling_size_MHz": 20.7, "highest_NQR_line_MHz": 3.19}, "Ge2": {"Vzz_1e21_V_per_m2": 4.82, "asymmetry": 0.4, "isotope": "73Ge", "quadrupole_coupling_size_MHz": 22.8, "highest_NQR_line_MHz": 3.75}, "Sb1": {"Vzz_1e21_V_per_m2": 5.72, "asymmetry": 0.98, "isotope": "121Sb", "quadrupole_coupling_size_MHz": 75.1, "highest_NQR_line_MHz": 19.9}, "Sb2": {"Vzz_1e21_V_per_m2": 6.64, "asymmetry": 0.48, "Vzz_axis": "at 79° to its shortest bond (to La)", "isotope": "121Sb", "quadrupole_coupling_size_MHz": 87.1, "highest_NQR_line_MHz": 25.1}}}, "ground_state": {"method": "r²SCAN+rVV10", "program": "dft", "energy_above_hull_meV_per_atom": 9, "magnetic_order": "ferromagnetic", "kind_of_order_is_decided_in_this_method": false}, "notes_on_the_results": {"notes": ["By Löwdin's projections, Sb1's p orbital along the axis of Vzz holds 1.27 electrons, and the two across it 1.27 each on average; Sb2's p orbital along the axis of Vzz holds 1.26 electrons, and the two across it 1.27 each on average. These counts move charge from anions to cations, so they compare only between sites with like neighbours, and to about 0.03 electron. In our tests an imbalance of under 0.2 electron followed the gradient poorly.", "At La1, La2, La3, La4, Ge1 and Ge2, a coarser mesh of k-points may change the gradient by up to a quarter, or by 0.04 × 10²¹ V/m² where it is small.", "Where the asymmetry is near 1, Vzz's sign and axis say little.", "The remaining notes are on the crystal's structure and ground state.", "The magnetic order is undecided, since the lowest states are too close to rank with confidence. DFT often gives a metal weak moments that the real one lacks, so this one's may not be real."]}, "run_times": {"this_property": ["r²SCAN+rVV10 single point with electric field gradients, 2 runs (14 atoms, spin-polarised): 2.6 min (6×6×6 k-mesh) and 4.8 min (500 k-points) on 16 vCPUs (AMD EPYC).", "r²SCAN+rVV10 single point (14 atoms, 6×6×6 k-mesh, spin-polarised): 3.3 min on 16 vCPUs (AMD EPYC).", "Together these used 2.9 vCPU-hours."]}}